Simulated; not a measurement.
{"formula": "Rb2Ce2DyS6", "space_group": "C2/m", "property": "magnetic ground state among collinear orders", "method": {"name": "r²SCAN+rVV10", "program": "our DFT code", "known_error": "On compounds of Ce, Yb and the actinides in our tests, it told rightly whether a magnet has a net moment or is an antiferromagnet in 29 of 41, and gave moments to 30 of 43 that have no magnetic order. Its competing phases and elements may have used any of our builds. Put on one zero, their energies agreed within 0.13 meV per atom in nine of ten, but about one magnetic run in fifty ended in another state."}, "notes": ["The moments are spins alone, and a site's is that within a sphere whose radius is about 0.4 of its atom's shortest bond.", "The polarisation is averaged over about 0.1 eV.", "Dy is calculated as trivalent, with its 4f electrons held in the core, so their moment and levels are left out. Its PAW file is pslibrary's, regenerated with an added f projector that was set by agreement with VASP.", "r²SCAN leaves the 4f electron of trivalent Ce at the Fermi level, which can make an insulator a metal. A partly filled 4f shell has several states in r²SCAN, and a calculation can end in one that is up to 0.1 eV per atom above the lowest.", "r²SCAN+rVV10 can give a metal moments that are too large, or that the real one lacks, and can choose the wrong order.", "The moment on Ce is the spin alone, without the orbital moment, which opposes the spin and is usually larger."], "caution": "Some of these results are doubtful; see the notes after them.", "structure": {"cell": {"a": 7.091, "b": 12.243, "c": 8.059, "beta": 106.93}, "sites": [["Rb", "4g", 0, 0.1669, 0], ["Ce", "4h", 0, 0.3342, 0.5], ["Dy", "2c", 0, 0, 0.5], ["S", "4i", 0.2639, 0, 0.3103], ["S", "8j", 0.2267, 0.1659, 0.6893]], "relaxed_in": "r²SCAN+rVV10", "starting_structure": "a calculated one from the Alexandria database"}, "values": {"magnetic_order_without_the_4f_moments_of_Dy": "ferromagnetic", "kind_of_order_is_decided_in_this_method": false, "net_moment_without_the_4f_moments_of_Dy_μB_per_formula_unit": 1.0, "magnetisation_without_the_4f_moments_of_Dy_T": 0.035, "site_moments_without_the_4f_moments_of_Dy_μB": {"Ce": 0.56}, "spin_polarisation_at_fermi_level_percent_without_the_4f_moments_of_Dy": 100, "whole_band_gap_of_the_insulating_spin_eV": 2.42, "list_of_orders": [{"order": "parallel spins", "energy_meV_per_magnetic_atom": 0}, {"order": "spins opposed in none of the Ce–Ce pairs at 4.06 Å, none at 4.10 Å and all at 8.06 Å", "energy_meV_per_magnetic_atom": 0.0}, {"order": "spins opposed in none of the Ce–Ce pairs at 4.06 Å, half at 4.10 Å and none at 8.06 Å", "energy_meV_per_magnetic_atom": 1.6}, {"order": "spins opposed in none of the Ce–Ce pairs at 4.06 Å, half at 4.10 Å and all at 8.06 Å", "energy_meV_per_magnetic_atom": 1.6}, {"order": "spins opposed in all of the Ce–Ce pairs at 4.06 Å, none at 4.10 Å and none at 8.06 Å", "energy_meV_per_magnetic_atom": 1.9}]}, "ground_state": {"method": "r²SCAN+rVV10", "program": "our DFT code", "energy_above_hull_meV_per_atom": 28}, "notes_on_the_results": {"notes": ["By their coarse meshes of k-points, the list's energies can be several meV off.", "The magnetic order is undecided, since the lowest states are too close to rank with confidence. One of them has opposed spins and no net moment, and the values are for another.", "This is the lowest state found from 13 collinear starts. The list's distances and energies, per Ce, are from rougher runs with fewer k-points, on the structure relaxed from parallel spins. With the full k-points, and relaxed only where that promised a gain, the best other state lies within 0.1 meV per Ce of it. The list leaves out further states, from +1.9 up.", "The ground state's Fermi level lies less than 0.1 eV above a gap of about 1.3 eV, with 1 electron between them for every 11 atoms, and less than 0.1 eV below a gap of about 0.6 eV, with 1 hole between them for every 11 atoms. It is a half-metal, with its gap in the minority spin."]}}